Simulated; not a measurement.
{"formula": "Ba3Au8Bi3", "space_group": "C2/m", "property": "orbital make-up of the electronic states", "method": {"name": "r²SCAN+rVV10, with Löwdin's projections of the states", "program": "our DFT code", "known_error": "In our tests on 61 crystals, our DFT code and VASP agreed within 0.05 eV on a centre and 1 point on a share nine times in ten, but another choice of orbitals often changes a share by 10 to 60% of itself, and typically moves a centre by 0.1 eV, or by 0.3 for an early metal's d and 0.7 for a metal's p."}, "notes": ["Our DFT code projects the states on free atoms' orbitals, made orthogonal by Löwdin's method, and our own script averages over energy, so counts and shares are approximate.", "A shell's centre is the mean energy of the middle 80% of its filled states, over all its element's atoms, and its marks are the means around their 10% and 90% points. Its count includes its share of the bonds, so a formally empty shell has one too.", "Energies are from the Fermi level, and states are counted down to −12 eV, or −17 for Ba 5p, Bi 6s and Bi 6p. A shell may have gaps between its marks, so its centre is a mean and needn't be a level. Weight in a distant band can pull a mark far out, and the centre too.", "Densities of states are of both spins, and are converged to about 5%, except beside narrow peaks and in dips. Those at the Fermi level are averaged over about 0.1 eV, so beside a steep edge they take in its tail.", "The rest of the states lies in shells that aren't named, such as most elements' outer s, or in no orbital, as between the atoms. Most metals' empty p shells aren't projected on, so their neighbours' counts and shares take in part of that weight.", "The empty d shell of Ba is projected on for the shares, and not for the counts.", "The d shell of Ba is wide enough to take in part of the neighbours' states, so its weight at the Fermi level can be too high.", "These states are calculated without spin–orbit coupling, which would split Au 5d, Ba 5p and Bi 6p."], "structure": {"cell": {"a": 17.991, "b": 4.756, "c": 10.231, "beta": 123.76}, "sites": [["Ba", "2a", 0, 0, 0], ["Ba", "4i", 0.3037, 0, 0.3428], ["Au", "4i", 0.117, 0, 0.378], ["Au", "4i", 0.1316, 0, 0.8435], ["Au", "4i", 0.3568, 0, 0.7286], ["Au", "4i", 0.4926, 0, 0.2924], ["Bi", "2c", 0, 0, 0.5], ["Bi", "4i", 0.3262, 0, 0.9726]], "relaxed_in": "r²SCAN+rVV10", "starting_structure": "a calculated one from the Alexandria database"}, "values": {"filled_shells": {"Ba 5p": {"electrons_per_atom": 6.0, "centre_eV": -13.68, "lower_mark_eV": -13.9, "upper_mark_eV": -13.1}, "Au 5d": {"electrons_per_atom": 9.8, "centre_eV": -4.34, "lower_mark_eV": -5.6, "upper_mark_eV": -2.9}, "Bi 6s": {"electrons_per_atom": 1.9, "centre_eV": -11.07, "lower_mark_eV": -12.2, "upper_mark_eV": -4.8}, "Bi 6p": {"electrons_per_atom": 3.8, "centre_eV": -3.04, "lower_mark_eV": -6.0, "upper_mark_eV": -0.5}}, "states_at_the_fermi_level_per_eV_per_atom": 0.34, "mean_states_per_eV_per_atom_in_ranges_from_the_fermi_level": {"−1.5 to 0 eV": 0.42, "−0.3 to 0 eV": 0.38, "0 to 0.3 eV": 0.29, "0 to 1.5 eV": 0.35}, "shares_at_the_fermi_level_percent": {"Bi 6p": 38, "Ba 5d": 22, "Au 5d": 15, "Bi 6s": 1, "the rest": 24}, "states_at_the_fermi_level_per_eV_per_atom_of_its_element": {"Ba 5d": 0.34, "Au 5d": 0.089, "Bi 6s": 0.019, "Bi 6p": 0.6}}, "ground_state": {"method": "r²SCAN+rVV10", "program": "our DFT code", "energy_above_hull_meV_per_atom": 66, "magnetic_order": "none"}, "notes_on_the_results": {"notes": ["Within 1.5 eV of the Fermi level the density of states, per eV and atom and averaged over about 0.1 eV, is highest (0.52) at −1.10 eV. Within 1.5 eV of the Fermi level it is lowest (0.28) at +0.20 eV."]}, "run_times": {"this_property": ["Our DFT code, r²SCAN+rVV10 single point with density of states, 2 runs (14 atoms, 8×8×8 k-mesh, 15×15×15 k-mesh for the density of states): 3.9 to 4.5 min each on 16 vCPUs (AMD EPYC).", "Of these, the runs added for the analysis of the shells (methods run: r²SCAN+rVV10) used 73 vCPU-minutes.", "Of these, the runs added for the analysis of the Fermi level (methods run: r²SCAN+rVV10) used 63 vCPU-minutes.", "A calculation may also rest on runs that weren't added for it."]}}